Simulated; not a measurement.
{"formula": "Ag2Be2F7", "space_group": "C2/m", "property": "magnetic ground state among collinear orders", "method": {"name": "r²SCAN", "program": "dft", "known_error": "On insulators without a U in our tests, it told rightly whether a magnet has a net moment or is an antiferromagnet in 124 of 135, missed measured ordered moments by 0.4 μB on average, and gave an order to 9 of 22 that really have none. Its competing phases and elements may have used any of our builds. Put on one zero, their energies agreed within 0.13 meV per atom in nine of ten, but about one magnetic run in fifty ended in another state."}, "notes": ["The moments are spins alone, and a site's is that within a sphere whose radius is about 0.4 of its atom's shortest bond.", "A label such as F2 counts that element's sites, in the structure's order."], "caution": "Some of these results are doubtful; see the notes after them.", "structure": {"cell": {"a": 7.134, "b": 9.136, "c": 4.452, "beta": 104.9}, "sites": [["Ag", "4g", 0, 0.3008, 0], ["Be", "4i", 0.2007, 0, 0.4195], ["F", "2c", 0, 0, 0.5], ["F", "4i", 0.3636, 0, 0.731], ["F", "8j", 0.2206, 0.1399, 0.238]], "relaxed_in": "r²SCAN", "starting_structure": "a calculated one from the Alexandria database"}, "values": {"magnetic_order": "antiferromagnetic", "kind_of_order_is_decided_in_this_method": true, "net_moment_μB_per_formula_unit": 0.0, "site_moments_μB": {"Ag": [0.33, -0.33], "F2": [0.07, -0.07], "F3": [0.03, -0.03]}, "list_of_orders": [{"order": "the ground state's order (spins opposed in none of the Ag–Ag pairs at 3.64 Å, none at 3.69 Å and all at 4.45 Å)", "energy_meV_per_magnetic_atom": -2.0}, {"order": "spins opposed in none of the Ag–Ag pairs at 3.64 Å, half at 3.69 Å and half at 4.45 Å", "energy_meV_per_magnetic_atom": -1.6}, {"order": "spins opposed in none of the Ag–Ag pairs at 3.64 Å, all at 3.69 Å and none at 4.45 Å", "energy_meV_per_magnetic_atom": -1.1}, {"order": "spins opposed in none of the Ag–Ag pairs at 3.64 Å, half at 3.69 Å and none at 4.45 Å", "energy_meV_per_magnetic_atom": -0.5}, {"order": "parallel spins", "energy_meV_per_magnetic_atom": 0}, {"order": "spins opposed in all of the Ag–Ag pairs at 3.64 Å, none at 3.69 Å and all at 4.45 Å", "energy_meV_per_magnetic_atom": 53}]}, "ground_state": {"method": "r²SCAN", "program": "dft", "energy_above_hull_meV_per_atom": 13}, "notes_on_the_results": {"notes": ["By their coarse meshes of k-points, the list's energies can be several meV off.", "Spins are parallel out to 3.69 Å, and opposed in all of the Ag–Ag pairs at 4.45 Å and in all at 5.02 Å. The spins form alternating (001) layers, 4.3 Å apart.", "This is the lowest state found from 15 collinear starts. The list's distances and energies, per Ag, are from rougher runs with fewer k-points, on the structure relaxed from parallel spins. With the full k-points, and relaxed only where that promised a gain, this state lies 2.0 meV per Ag below parallel spins. Relaxing this order promised next to no gain, so its structure is the one to which the parallel start relaxed. The list leaves out further states, from −0.4 up. In the list, the state at +53 is a metal.", "Without a U, the gap in r²SCAN of a compound with moments on an open d shell can be several times too narrow."]}}